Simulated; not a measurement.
{"formula": "Cu15Al4Sn", "space_group": "P4/mmm", "property": "electric field gradients and quadrupole couplings", "method": {"name": "r²SCAN", "program": "dft", "known_error": "In our tests on 74 crystals, 83 quadrupole couplings of various elements lay typically 10% from the measured ones, and within 25% four times in five, though small ones can be far off."}, "notes": ["The gradients are for atoms at rest. Vzz is the tensor's principal value of largest size. A coupling is the size of eQVzz/h, for the isotope's tabulated quadrupole moment Q (Stone, IAEA, INDC(NDS)-0833, 2021). A site's number counts its element's sites in the structure's order.", "Spin–orbit coupling is left out, which can move the gradients at and beside Sn. In our tests it moved some heavy elements' by next to nothing, and Bi's in Bi₂Se₃ by over half.", "The remaining notes are on the crystal's structure and ground state.", "r²SCAN puts grey tin, the reference for Sn, about 0.1 eV per atom too far below white tin, the metal (against the real difference in Mehl et al., arXiv:2010.07168). So a metal's formation energy can be about 0.1 eV too high for each Sn atom, as our fit to measured intermetallics also finds, with a wide scatter. That changes its energy above the hull only where elemental Sn is a competing phase."], "structure": {"cell": {"a": 3.715, "c": 18.053}, "sites": [["Cu", "1a", 0, 0, 0], ["Cu", "2e", 0, 0.5, 0.5], ["Cu", "2g", 0, 0, 0.207], ["Cu", "2g", 0, 0, 0.4025], ["Cu", "4i", 0, 0.5, 0.1092], ["Cu", "4i", 0, 0.5, 0.3052], ["Al", "2h", 0.5, 0.5, 0.2075], ["Al", "2h", 0.5, 0.5, 0.4028], ["Sn", "1c", 0.5, 0.5, 0]], "relaxed_in": "r²SCAN", "starting_structure": "a calculated one from the Alexandria database"}, "values": {"sites": {"Cu1": {"Vzz_1e21_V_per_m2": -2.71, "asymmetry": 0.0, "Vzz_axis": "along c", "isotope": "63Cu", "quadrupole_coupling_size_MHz": 14.4, "highest_NQR_line_MHz": 7.21}, "Cu2": {"Vzz_1e21_V_per_m2": -2.8, "asymmetry": 0.15, "Vzz_axis": "at right angles to c", "isotope": "63Cu", "quadrupole_coupling_size_MHz": 14.9, "highest_NQR_line_MHz": 7.49}, "Cu3": {"Vzz_1e21_V_per_m2": -2.15, "asymmetry": 0.0, "Vzz_axis": "along c", "isotope": "63Cu", "quadrupole_coupling_size_MHz": 11.5, "highest_NQR_line_MHz": 5.73}, "Cu4": {"Vzz_1e21_V_per_m2": -1.68, "asymmetry": 0.0, "Vzz_axis": "along c", "isotope": "63Cu", "quadrupole_coupling_size_MHz": 8.93, "highest_NQR_line_MHz": 4.46}, "Cu5": {"Vzz_1e21_V_per_m2": -3.08, "asymmetry": 0.05, "Vzz_axis": "at right angles to c", "isotope": "63Cu", "quadrupole_coupling_size_MHz": 16.4, "highest_NQR_line_MHz": 8.19}, "Cu6": {"Vzz_1e21_V_per_m2": -2.76, "asymmetry": 0.09, "Vzz_axis": "at right angles to c", "isotope": "63Cu", "quadrupole_coupling_size_MHz": 14.7, "highest_NQR_line_MHz": 7.36}, "Al1": {"Vzz_1e21_V_per_m2": 0.13, "asymmetry": 0.0, "isotope": "27Al", "quadrupole_coupling_size_MHz": 0.474, "highest_NQR_line_MHz": 0.142}, "Al2": {"Vzz_1e21_V_per_m2": 0.27, "asymmetry": 0.0, "isotope": "27Al", "quadrupole_coupling_size_MHz": 0.954, "highest_NQR_line_MHz": 0.286}, "Sn": {"Vzz_1e21_V_per_m2": 1.75, "asymmetry": 0.0}}}, "ground_state": {"method": "r²SCAN", "program": "dft", "energy_above_hull_meV_per_atom": 31, "magnetic_order": "none"}, "notes_on_the_results": {"notes": ["By Löwdin's projections, Cu2's d orbitals hold 9.75 electrons, and dxy + dx²−y² − (dxz + dyz)/2 − dz² is −0.04, with z along the axis of Vzz; Cu5's d orbitals hold 9.76 electrons, and dxy + dx²−y² − (dxz + dyz)/2 − dz² is −0.04, with z along the axis of Vzz; Cu6's d orbitals hold 9.75 electrons, and dxy + dx²−y² − (dxz + dyz)/2 − dz² is −0.04, with z along the axis of Vzz. These counts move charge from anions to cations, so they compare only between sites with like neighbours, and to about 0.03 electron. A positive imbalance makes Vzz more positive, but uneven p orbitals, which aren't counted, often outweigh it.", "At Al1, Al2 and Sn, a coarser mesh of k-points may change the gradient by up to a quarter, or by 0.04 × 10²¹ V/m² where it is small."]}, "run_times": {"this_property": ["r²SCAN single point with electric field gradients, 2 runs (20 atoms): 35 s (507 k-points) and 53 s (864 k-points) on 16 vCPUs (Intel Xeon).", "r²SCAN single point (20 atoms, 900 k-points): 64 s on 16 vCPUs (Intel Xeon).", "Together these used 41 vCPU-minutes."]}}